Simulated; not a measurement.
{"fragment": "CHOH", "formula": "CH2O", "covered_by": "hfac*, 3 in the cell, or 1.7 a nm²", "abbreviations": {"hfac": "hexafluoroacetylacetonate, C5HO2F6"}, "face": "Rh(211)", "about": "Part of a network of reactions for the thermal atomic layer deposition of Rh on itself. The slab was cut from the crystal at rev-vdW-DF2's lattice (a = 3.811 Å), and is 8.4 Å thick, with its lowest 50% of atoms held. It has (111) terraces three atoms wide, between (100) steps. In rev-vdW-DF2's tests of this slab with Cl, CO and an adatom, a finer k-mesh than the energies' moved an energy of adsorption by up to 0.02 eV (1.3%), a wider cell (where the site was the same) by 0.006 eV (0.4%), and more held layers by 0.03 eV (1.7%), where the percentages are of those energies' mean size. The clean slab has no moment in rev-vdW-DF2, but r²SCAN+rVV10 has a magnetic state that is 2 meV an atom lower, which isn't used.", "method": "Plane-wave PAW DFT in our DFT code. rev-vdW-DF2 made the structures and vibrations, from starts that learned potentials proposed, and r²SCAN+rVV10, optB88-vdW and RPBE are single points on those structures. optB88-vdW is close kin to rev-vdW-DF2, so their agreement shows little. RPBE has no dispersion, so it binds large fragments too weakly, to the slab and to each other. A star marks what is adsorbed. Energies are electronic, with no zero-point energy unless they say so. PET-MAD ran with D3 dispersion. The slab is Rh120, with its lowest 60 atoms held, in a cell of 1.78 nm² by 27.5 Å, with a dipole correction. Its k-mesh is 2×2 shifted for structures and 2×2 shifted for energies, which are extrapolated from a Gaussian smearing of 0.2 eV. Each energy had a search for lower electronic states. rev-vdW-DF2's also tested for a magnet, and the other methods have spin only where it found one. In a bond or a structure the slab's atoms are marked (s) and the layer's (l), and z is from the slab's highest atom under the layer alone. Atoms count as bonded within 1.22 times the sum of their covalent radii plus 0.1 Å, and hollows of different stacking aren't told apart. Wavenumbers are with the slab held still, so by the reduced mass the stretch of a bond to one of its atoms is too low, by up to about half where that atom is much the lighter. The layer is held still too, so the stretch of a heavy atom's bond to one of its light atoms can be several times too low. The layer's copies are spectators, and whatever the equation names is added to them. Every structure has that same count, which stay whole on the slab but are arranged anew, and its energy is taken against the layer alone, as its own search arranged it, which needn't be the lowest way. What is added can squeeze the spectators into the rest of a small cell, which can cost more than on a wide face at this coverage. Only a metal atom that is added, bare or in a complex, may bond to spectators, and not if one of its ligands is their like. Any other bond to one counts as another species, and so as another step. Whether such a layer would form, or last at a process's temperature, isn't tested here.", "the_layer_alone_in_rev-vdW-DF2": {"copies_by_their_bonds": {"C to 1 Rh (×2); O to 1 Rh (×2)": 3}}, "known_errors": ["Against 9 binding energies of H, O and small molecules on Ru, Rh and Ir, derived from measurements, the mean absolute error was 0.33 eV (29% of the mean size) in rev-vdW-DF2, 0.49 (43%) in r²SCAN+rVV10, 0.33 (29%) in optB88-vdW and 0.29 (25%) in RPBE. In rev-vdW-DF2, all of them were too strong. RPBE's error is mostly that of NH₃ and two alkanes, which it binds too weakly or not at all. In rev-vdW-DF2, 7 differences between them of over 0.2 eV (0.61 on average) were 25% off, and 100% had the right sign. So rev-vdW-DF2 missed our pass mark (0.2 eV and 25%, with differences under 50% off and 85% right in sign). Trends between faces are barely tested. No measured case had a halogen, a precursor or a large ligand, or was on Mo or a compound.", "That check is of clean faces. Among spectators only two values were checked, water's binding among O on Ru and CO's barrier to burning among O on Rh (with 0.44 of a layer, against the measured 0.5), and the mean absolute error was 0.18 eV (20% of the mean size) in rev-vdW-DF2, 0.33 (37%) in r²SCAN+rVV10, 0.18 (21%) in optB88-vdW and 0.27 (30%) in RPBE. These are too few for a pass.", "A lower arrangement may exist. A fragment that is no step's reactant has seldom had such a start.", "Of 161 random states and tops on covered faces, a search twice as long from another seed found one lower by over 0.1 eV for 29 (18%), by 1.12 eV at most, and only a higher one for 25. It found one for 1 of the 2 that had none.", "In 14 random cases with no spin in the narrower cells, VASP's r²SCAN+rVV10 gave the saddles' heights over their two ends within 0.008 eV of this program's on average (1.0% of their mean size), and 0.04 eV at worst."], "search": "The learned potential PET-MAD relaxed 56 starts, and then 32 changes to the lowest. Some were set aside, as it bonded to a spectator (3 starts); it broke up (1 start). Another learned potential relaxed the lowest again. DFT relaxed 4 of the proposed structures.", "reaction": "CH4(g) + H2O(g) → CHOH* + 2 H2(g)", "its_energy_eV": {"covered": {"rev-vdW-DF2": 0.83, "r²SCAN+rVV10": 0.89, "optB88-vdW": 0.79, "RPBE": 1.56, "range": "0.77 eV, 76% of their mean size (0.10 eV without RPBE)", "signs": "agree"}, "clean": {"rev-vdW-DF2": 0.75, "r²SCAN+rVV10": 0.8, "optB88-vdW": 0.75, "RPBE": 1.4}}, "rise_from_the_clean_face_eV": {"rev-vdW-DF2": 0.08, "r²SCAN+rVV10": 0.09, "optB88-vdW": 0.04, "RPBE": 0.16, "range": "0.12 eV, of values near zero (0.05 eV without RPBE)", "signs": "agree"}, "in_rev-vdW-DF2": {"bonded": "C to 2 Rh", "bonded_on_the_clean_face": "C to 2 Rh", "bonds_to_the_slab_Å": {"C1–Rh(s)": [2.04, 2.04]}, "own_bonds_Å": {"C1–H2": 1.1, "C1–O3": 1.35, "O3–H4": 0.98}, "bader_charge_e": -0.01, "bader_charges_e": {"C1": 0.37, "H2": 0.08, "O3": -1.03, "H4": 0.57}, "work_function_eV": {"the_layer_alone": 5.8, "with_it": 5.81}, "wavenumbers_cm-1": "52 129 240 325 423 497 817 1098 1147 1321 2948 3552", "to_the_nearest_spectators_Å": ["H2–F(l) 3.48", "C1–F(l) 3.70", "C1–O(l) 4.46"], "structure_Å": "C1 0.00 0.00 1.42; H2 1.05 0.21 1.67; O3 -0.70 -0.14 2.57; H4 -1.64 -0.34 2.38; Rh(s) -0.81 1.17 -0.04; Rh(s) -0.30 -1.39 -0.04; F(l) 2.28 3.25 2.87; F(l) 2.52 -2.59 2.21; O(l) -0.10 -4.42 1.99"}, "notes": ["Some of the clean face's values are from a cell of another width."], "doubts": ["Some of these results are doubtful; see the notes after them."], "notes_on_the_results": {"doubts": ["In rev-vdW-DF2 1 of 5 starts of CHOH* on the clean face didn't stay as they were. The lowest of those became COH* + H*, 0.42 eV below the given state, which may be short-lived."]}, "run_times": ["a search for a fragment's layers with the learned potential PET-MAD (218 atoms): 7,872 s on 16 vCPUs (AMD EPYC).", "anneals by molecular dynamics, and relaxations with a learned potential, and not DFT (162 atoms): 142 s on one shared H100.", "relaxations with a learned potential, and not DFT, 2 runs (162 to 166 atoms): 3 s each on one shared H100.", "rev-vdW-DF2 relaxation of a slab in our DFT code, 9 runs (162 to 166 atoms): 321 to 1,572 s each on 16 vCPUs (AMD EPYC, Intel Xeon).", "rev-vdW-DF2 single point on a slab in our DFT code, with a search for lower electronic states, 3 runs (162 to 166 atoms): 86 to 1,025 s each on 16 vCPUs (AMD EPYC, Intel Xeon).", "a search for a fragment's poses with the learned potential PET-MAD (124 atoms): 250 s on 16 vCPUs (AMD EPYC).", "a search for a fragment's poses among spectators with the learned potential PET-MAD (166 atoms): 709 s on 16 vCPUs (AMD EPYC).", "r²SCAN+rVV10 single point on a slab in our DFT code, with a search for lower electronic states, 2 runs (162 to 166 atoms): 317 to 538 s each on 16 vCPUs (AMD EPYC).", "optB88-vdW single point on a slab in our DFT code, with a search for lower electronic states, 2 runs (162 to 166 atoms): 116 to 151 s each on 16 vCPUs (AMD EPYC, Intel Xeon).", "RPBE single point on a slab in our DFT code, with a search for lower electronic states, 2 runs (162 to 166 atoms): 92 to 98 s each on 16 vCPUs (AMD EPYC).", "rev-vdW-DF2 force constants of an adsorbate by finite differences in our DFT code (166 atoms): 1,983 s on 16 vCPUs (Intel Xeon)."]}